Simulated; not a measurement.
{"material": "amorphous SiO₂/largely crystalline HfO₂ with an oxide layer of 75% Nb and 25% Ca", "family": "dipole layers between amorphous silica and largely crystalline hafnia", "design": {"dopant": "Ca", "codopant": "Nb", "share": 75}, "added_cations_1e14_per_cm2": {"Ca": 1.81, "Nb": 5.44}, "method": "Learned potentials made this structure. NEP89 quenched the two films, and PET-MAD relaxed them, and then, with every mass set to 25 u, melted the middle of the stack at 5000 K, held it at 3200 K for 4.5 ps, cooled it to 1400 K in 9 ps and then to 100 K, and relaxed it. r²SCAN at 500 eV (PAW, Γ point, dipole correction) then relaxed it for up to 12 steps, towards 0.12 eV/Å. Atoms tagged 0 stayed where the potentials put them, and those tagged 2 moved as one body. The undoped stacks' and crystalline oxides' values were calculated beforehand in the DFT code, with the same PAW files. A threshold shift is the vacuum step of a blank, which is the same stack with a layer of HfO₂, less this stack's.", "check_against_measurements": "This method missed its check: for six elements, differences between mean shifts were 0.32 V off, where 0.25 was allowed and predicting no change gives 0.44. That supports a large change's direction, and not its size. The other quantities are unchecked. No measured shift was compared for Ca. No measured shift was compared for Nb.", "limits": "There is no silicon channel, gate metal or fixed charge, and the layer was put at the interface by hand. The potentials have no explicit long-range electrostatics. PET-MAD's energies favour large dipoles more than r²SCAN's do, so it probably exaggerates differences between layers. The slab's free faces can set its gap. The melt's height is fixed by an assumed volume for each oxide, which the added thickness mostly repeats.", "note": "This is one small glass. Its step scatters from glass to glass by 0.6 to 1.2 V, depending on the layer, so only the mean of many is a prediction. A state's shares are as the DFT code divides it among the atoms, and another division would give other shares.", "zero_of_the_shifts": "The blank only adds HfO₂ to HfO₂, which should shift nothing, yet its vacuum step lies 0.26 ± 0.05 V from that of the stack with no layer, for an unknown cause. So the zero of these shifts is unsure by about that much, and those from the blank were mostly more negative than the measured ones.", "threshold_shift_of_all_cells_V": {"mean": -0.289, "standard_error": 0.073, "cells": 126, "mean_from_the_stack_with_no_layer": -0.029}, "r2SCAN": {"vacuum_step_hafnia_less_silica_eV": 0.11, "slab_gap_eV": 2.834, "highest_filled_state_shares": {"O": 0.95, "Si": 0.0, "Hf": 0.05, "Nb": 0.0, "Ca": 0.0}, "lowest_empty_state_shares": {"O": 0.35, "Si": 0.0, "Hf": 0.03, "Nb": 0.61, "Ca": 0.0}, "threshold_shift_V": -1.525, "largest_force_left_eV_per_angstrom": 0.097, "dopants": {"Ca": {"effective_coordination_number": 4.41, "oxygen_bond_angstrom": 2.298, "share_of_its_oxygens_on_Si": 0.14, "share_of_its_oxygens_on_Hf": 0.29}, "Nb": {"effective_coordination_number": 4.3, "oxygen_bond_angstrom": 1.911, "share_of_its_oxygens_on_Si": 0.23, "share_of_its_oxygens_on_Hf": 0.36}}, "Si_O_Si_bridges": 45, "oxygens_on_one_Si": 6, "O_O_bonds": 0}, "structure_from_the_learned_potentials": {"cell_angstrom": [10.5, 10.5, 29.0], "elements": "O O O O O Si Si O Si Si Si O Si Si O O O Si O Si Si O O Si Si Si O O O O O Si O O O O O O O O Si O O O Si O O O O O O O O Si O O O Si Si O Si Si Si O Si O Si O O O O O Hf O O O Hf O Hf O O O O O O O Hf O O O Hf Hf O O O O Hf O O O O O O Hf Hf O Hf O Hf O O Hf O O Hf Hf O O Hf O Hf O Hf O Hf O Hf O O Hf O Hf O O Hf O O O O O O O Hf Hf O Nb Nb Nb O O O Ca O Nb O Ca O O Nb O O O O O O O O O Nb", "tags": "1010110000001111001011010011000100110011101000010101110010110100101101102112222212121122122122212121111111122221112221122112111222121212212112111111111111111111111111111", "positions_angstrom": [[8.261, 5.554, 12.292], [6.463, 9.793, 5.046], [7.2, 3.53, 11.427], [7.145, 3.904, 5.427], [4.449, 6.128, 13.547], [9.309, 0.728, 8.798], [5.062, 9.721, 5.885], [4.737, 3.018, 5.97], [2.286, 0.317, 5.964], [1.471, 7.931, 7.233], [6.609, 5.971, 8.32], [3.157, 4.156, 7.7], [1.342, 6.437, 11.438], [7.841, 4.898, 10.86], [1.243, 8.154, 8.811], [0.891, 5.726, 12.833], [5.326, 6.929, 7.945], [5.747, 4.28, 6.162], [2.678, 7.275, 11.848], [3.699, 2.698, 7.16], [0.387, 8.774, 10.007], [4.937, 1.882, 11.135], [3.79, 0.089, 5.328], [5.743, 1.1, 12.306], [8.681, 3.822, 5.995], [6.807, 9.943, 8.314], [9.702, 9.79, 9.538], [3.954, 9.443, 10.383], [4.597, 8.189, 5.775], [6.177, 4.528, 7.713], [0.676, 4.201, 8.339], [3.887, 2.16, 9.889], [8.748, 3.639, 7.615], [8.982, 10.395, 5.107], [0.053, 7.483, 11.007], [6.876, 5.825, 9.91], [1.889, 9.407, 6.676], [8.011, 6.479, 7.599], [9.812, 2.1, 9.501], [7.662, 0.723, 8.832], [2.158, 4.417, 9.039], [4.516, 2.015, 8.379], [8.278, 2.272, 15.189], [9.978, 0.842, 7.324], [9.97, 1.032, 5.708], [5.452, 10.163, 7.424], [8.366, 7.775, 5.284], [3.045, 3.528, 10.102], [2.732, 6.909, 6.981], [1.296, 9.657, 10.963], [0.962, 0.732, 5.1], [2.677, 1.082, 9.921], [2.962, 0.346, 12.413], [2.711, 10.346, 10.919], [9.45, 2.54, 5.348], [2.49, 1.681, 6.838], [5.332, 7.635, 11.594], [7.912, 9.303, 5.625], [5.45, 9.022, 10.779], [6.462, 8.934, 9.534], [9.066, 6.73, 6.339], [4.075, 7.395, 12.643], [4.341, 6.862, 6.636], [4.889, 5.607, 5.731], [3.571, 10.259, 13.775], [9.337, 5.275, 5.657], [9.748, 3.619, 8.88], [6.157, 10.137, 11.744], [0.046, 7.358, 6.669], [1.781, 5.641, 10.082], [9.195, 4.634, 9.994], [7.828, 9.237, 7.259], [9.576, 9.45, 22.413], [1.535, 6.087, 20.052], [3.917, 4.494, 18.321], [0.189, 0.7, 22.134], [6.908, 7.699, 23.504], [5.756, 2.45, 23.944], [4.317, 2.448, 22.424], [2.948, 9.441, 23.886], [9.317, 9.216, 20.213], [0.504, 5.95, 23.95], [1.009, 4.059, 18.691], [5.757, 5.953, 23.944], [6.22, 4.357, 17.508], [9.284, 0.65, 18.022], [6.908, 4.2, 23.51], [2.947, 5.944, 23.898], [4.158, 9.325, 20.28], [0.19, 4.198, 22.137], [9.573, 2.45, 22.416], [2.655, 7.808, 19.83], [2.911, 0.698, 21.939], [5.437, 4.198, 22.128], [2.948, 2.44, 23.902], [3.99, 7.631, 18.298], [9.575, 5.95, 22.412], [9.417, 2.71, 20.24], [0.504, 2.447, 23.953], [9.664, 2.773, 12.494], [0.606, 5.779, 16.339], [6.396, 2.994, 19.753], [10.309, 0.312, 13.985], [5.029, 2.688, 18.279], [2.159, 0.877, 16.712], [6.639, 8.272, 18.461], [0.228, 6.074, 18.454], [5.438, 7.696, 22.118], [4.319, 5.946, 22.423], [2.914, 7.686, 21.938], [8.195, 2.453, 23.882], [8.098, 7.627, 19.752], [5.028, 0.733, 18.895], [4.076, 5.991, 20.3], [1.656, 7.695, 23.523], [1.655, 4.195, 23.529], [8.164, 4.2, 21.925], [9.262, 7.62, 18.092], [5.217, 6.045, 18.473], [8.164, 0.704, 21.924], [6.905, 0.7, 23.507], [9.356, 5.922, 20.104], [3.022, 0.522, 19.815], [8.195, 9.45, 23.874], [2.652, 4.389, 19.857], [1.282, 1.103, 18.781], [0.103, 9.585, 18.68], [2.912, 4.187, 21.945], [0.505, 9.447, 23.951], [4.321, 9.446, 22.416], [3.008, 9.996, 17.917], [1.657, 0.696, 23.525], [3.591, 2.514, 20.108], [0.192, 7.7, 22.129], [7.917, 4.112, 19.872], [5.757, 9.45, 23.937], [8.196, 5.954, 23.876], [1.56, 9.525, 20.174], [8.166, 7.698, 21.922], [5.266, 6.6, 16.38], [6.835, 5.912, 19.686], [5.435, 0.7, 22.122], [10.223, 2.363, 18.431], [4.998, 9.43, 18.085], [6.973, 1.683, 13.177], [7.632, 3.999, 16.309], [5.956, 6.09, 14.792], [10.493, 5.824, 14.618], [0.451, 2.076, 16.354], [7.742, 5.834, 16.126], [4.959, 0.723, 13.779], [7.935, 8.098, 16.322], [8.836, 3.881, 17.871], [9.806, 0.65, 15.601], [6.867, 7.547, 14.2], [8.457, 7.744, 12.642], [6.316, 2.128, 16.622], [8.006, 10.206, 15.384], [6.552, 0.891, 15.271], [0.408, 9.894, 16.553], [6.524, 4.237, 14.56], [3.99, 8.719, 13.578], [1.207, 7.811, 18.34], [5.591, 10.076, 16.214], [9.625, 7.395, 14.504], [2.713, 0.055, 15.024], [9.264, 4.438, 14.613], [3.511, 2.178, 17.039], [8.223, 3.367, 13.16]]}, "structure_after_r2SCAN": {"cell_angstrom": [10.5, 10.5, 29.0], "elements": "O O O O O Si Si O Si Si Si O Si Si O O O Si O Si Si O O Si Si Si O O O O O Si O O O O O O O O Si O O O Si O O O O O O O O Si O O O Si Si O Si Si Si O Si O Si O O O O O Hf O O O Hf O Hf O O O O O O O Hf O O O Hf Hf O O O O Hf O O O O O O Hf Hf O Hf O Hf O O Hf O O Hf Hf O O Hf O Hf O Hf O Hf O Hf O O Hf O Hf O O Hf O O O O O O O Hf Hf O Nb Nb Nb O O O Ca O Nb O Ca O O Nb O O O O O O O O O Nb", "tags": "1010110000001111001011010011000100110011101000010101110010110100101101102112222212121122122122212121111111122221112221122112111222121212212112111111111111111111111111111", "positions_angstrom": [[8.254, 5.598, 12.248], [6.463, 9.793, 5.046], [7.223, 3.552, 11.358], [7.145, 3.904, 5.427], [4.368, 6.14, 13.446], [9.291, 0.752, 8.794], [5.062, 9.721, 5.885], [4.737, 3.018, 5.97], [2.286, 0.317, 5.964], [1.471, 7.931, 7.233], [6.609, 5.971, 8.32], [3.157, 4.156, 7.7], [1.329, 6.484, 11.38], [7.848, 4.93, 10.829], [1.238, 8.18, 8.797], [0.888, 5.745, 12.744], [5.326, 6.929, 7.945], [5.747, 4.28, 6.162], [2.636, 7.37, 11.761], [3.699, 2.698, 7.16], [0.366, 8.806, 9.978], [4.932, 1.928, 11.101], [3.79, 0.089, 5.328], [5.743, 1.138, 12.258], [8.681, 3.822, 5.995], [6.807, 9.943, 8.314], [9.672, 9.804, 9.502], [3.933, 9.511, 10.258], [4.597, 8.189, 5.775], [6.177, 4.528, 7.713], [0.676, 4.201, 8.339], [3.876, 2.201, 9.882], [8.748, 3.639, 7.615], [8.982, 10.395, 5.107], [0.029, 7.515, 10.954], [6.871, 5.86, 9.902], [1.889, 9.407, 6.676], [8.011, 6.479, 7.599], [9.794, 2.118, 9.502], [7.645, 0.745, 8.803], [2.158, 4.436, 9.032], [4.516, 2.015, 8.379], [8.266, 2.391, 15.066], [9.978, 0.842, 7.324], [9.97, 1.032, 5.708], [5.452, 10.163, 7.424], [8.366, 7.775, 5.284], [3.065, 3.586, 10.101], [2.732, 6.909, 6.981], [1.277, 9.712, 10.902], [0.962, 0.732, 5.1], [2.636, 1.159, 9.886], [2.982, 0.371, 12.335], [2.694, 10.394, 10.848], [9.45, 2.54, 5.348], [2.49, 1.681, 6.838], [5.263, 7.67, 11.513], [7.912, 9.303, 5.625], [5.404, 9.056, 10.721], [6.472, 8.929, 9.52], [9.066, 6.73, 6.339], [4.026, 7.435, 12.584], [4.341, 6.862, 6.636], [4.889, 5.607, 5.731], [3.571, 10.303, 13.715], [9.337, 5.275, 5.657], [9.747, 3.634, 8.882], [6.117, 10.168, 11.678], [0.046, 7.358, 6.669], [1.784, 5.693, 10.021], [9.203, 4.69, 9.956], [7.828, 9.237, 7.259], [9.502, 9.662, 22.248], [1.474, 6.286, 19.892], [3.862, 4.681, 18.158], [0.115, 0.912, 21.969], [6.834, 7.912, 23.339], [5.682, 2.662, 23.779], [4.243, 2.66, 22.259], [2.874, 9.654, 23.721], [9.253, 9.412, 20.023], [0.43, 6.163, 23.784], [0.97, 4.258, 18.52], [5.683, 6.166, 23.779], [6.171, 4.528, 17.358], [9.251, 0.865, 17.831], [6.835, 4.413, 23.344], [2.873, 6.157, 23.732], [4.101, 9.522, 20.114], [0.116, 4.411, 21.972], [9.5, 2.663, 22.251], [2.584, 8.012, 19.677], [2.837, 0.911, 21.774], [5.363, 4.41, 21.963], [2.874, 2.653, 23.738], [3.929, 7.829, 18.148], [9.501, 6.163, 22.247], [9.376, 2.914, 20.063], [0.431, 2.66, 23.788], [9.709, 2.913, 12.456], [0.565, 5.964, 16.213], [6.345, 3.191, 19.617], [10.301, 0.467, 13.839], [4.987, 2.875, 18.141], [2.158, 1.086, 16.567], [6.583, 8.452, 18.308], [0.169, 6.277, 18.322], [5.364, 7.909, 21.953], [4.246, 6.158, 22.258], [2.84, 7.898, 21.773], [8.121, 2.666, 23.716], [8.044, 7.816, 19.594], [4.967, 0.94, 18.772], [4.011, 6.195, 20.132], [1.583, 7.908, 23.358], [1.581, 4.407, 23.364], [8.09, 4.412, 21.76], [9.181, 7.765, 17.914], [5.15, 6.234, 18.326], [8.09, 0.916, 21.759], [6.831, 0.913, 23.342], [9.298, 6.124, 19.957], [2.965, 0.738, 19.67], [8.122, 9.663, 23.709], [2.599, 4.593, 19.697], [1.253, 1.331, 18.611], [0.061, 9.795, 18.531], [2.838, 4.4, 21.78], [0.432, 9.66, 23.786], [4.247, 9.659, 22.25], [2.97, 10.215, 17.777], [1.583, 0.908, 23.36], [3.528, 2.727, 19.934], [0.118, 7.913, 21.964], [7.86, 4.314, 19.719], [5.683, 9.662, 23.772], [8.122, 6.166, 23.711], [1.501, 9.742, 20.011], [8.092, 7.91, 21.757], [5.172, 6.74, 16.228], [6.781, 6.104, 19.515], [5.361, 0.912, 21.957], [10.188, 2.579, 18.267], [4.942, 9.617, 18.004], [6.992, 1.715, 13.092], [7.586, 4.128, 16.177], [5.9, 6.174, 14.682], [10.458, 5.92, 14.505], [0.439, 2.256, 16.176], [7.645, 5.98, 15.951], [4.957, 0.768, 13.712], [7.813, 8.24, 16.191], [8.809, 4.098, 17.71], [9.812, 0.796, 15.459], [6.759, 7.65, 14.035], [8.362, 7.822, 12.531], [6.37, 2.259, 16.558], [8.005, 10.336, 15.252], [6.556, 1.013, 15.193], [0.404, 10.057, 16.411], [6.476, 4.31, 14.44], [3.967, 8.758, 13.526], [1.138, 8.019, 18.192], [5.592, 10.215, 16.121], [9.574, 7.476, 14.336], [2.693, 0.141, 14.936], [9.202, 4.55, 14.574], [3.556, 2.354, 16.798], [8.235, 3.43, 13.114]]}, "run_times": ["melt and quench of 2 cells with the learned potential PET-MAD, 64 runs (169 atoms): 3,051 to 6,367 s each on 4 vCPUs (AMD EPYC).", "r²SCAN relaxation, 128 runs (169 atoms): 98 to 828 s each on 16 vCPUs (AMD EPYC, Intel Xeon).", "HSE06 single point, 3 runs (169 atoms): 492 to 898 s each on 16 vCPUs (AMD EPYC, Intel Xeon)."]}